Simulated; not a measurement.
{"formula": "LaYZn2As2O2", "space_group": "P4mm", "property": "point defect", "of": {"defect": "Y vacancy"}, "method": {"name": "DD-RSH-CAM supercell at one k-point, with the atoms held where r²SCAN left them after a search in PBEsol, and corrected for its size", "program": "VASP 6.6.1, with our DFT code for the band gap and the permittivities, and pydefect 0.10.1 for the correction"}, "notes": ["Charges from +1 to −3 were calculated, in a supercell of 64 atoms whose images lie 11.4 Å apart. There, at one mean-value k-point, away from Γ, VASP relaxed 18 defect structures with PBEsol, and then, with r²SCAN, the best at each charge that the defect held. A relaxation stops, often at its first step in the second functional, once it is predicted to gain under 4 meV more in the first or 8 meV in the second, and that gain is counted. One that runs out of steps may have up to 50 meV left. The size correction (after Kumagai and Oba) uses a static permittivity of 19 to 28 by axis.", "The remaining notes are on the crystal's structure and ground state.", "The gap in r²SCAN is typically 20 to 30% too narrow, by our tests."], "caution": "Some of these results are doubtful; see the notes after them.", "structure": {"cell": {"a": 4.014, "c": 9.005}, "sites": [["La", "1a", 0, 0, 0], ["Y", "1b", 0.5, 0.5, 0.2555], ["Zn", "2c", 0.5, 0, 0.6294], ["As", "1a", 0, 0, 0.456], ["As", "1b", 0.5, 0.5, 0.8042], ["O", "2c", 0.5, 0, 0.1415]], "relaxed_in": "r²SCAN", "starting_structure": "a calculated one from the Open Quantum Materials Database"}, "values": {"host_band_gap_eV": 1.78, "stable_charges": [0, -1, -2, -3], "transition_levels": [{"charges": "0/-1", "above_valence_band_eV": 0.01, "below_conduction_band_eV": 1.77, "kind": "shallow acceptor"}, {"charges": "-1/-2", "above_valence_band_eV": null, "below_conduction_band_eV": null}, {"charges": "-2/-3", "above_valence_band_eV": null, "below_conduction_band_eV": null}]}, "ground_state": {"method": "r²SCAN", "program": "our DFT code", "energy_above_hull_meV_per_atom": 10, "magnetic_order": "none"}, "notes_on_the_results": {"notes": ["VASP then ran DD-RSH-CAM on two of the defect's structures and on the perfect cell, with the atoms held. Those are the states that were stable in r²SCAN or might become so, and the hybrid hasn't tested any other charge. The valence-band top is the perfect cell's highest level, moved by r²SCAN's step from its k-point to the true top, and the gap of 1.8 eV is DD-RSH-CAM's by our DFT code. DD-RSH-CAM's share of exact exchange falls from 100% at short range to 11% at long range, which is the inverse of the crystal's electronic permittivity, and is half way between at 0.4 Å.", "A hybrid can put a charge's structures and spins in another order than r²SCAN does, and tends to favour bonds between anions. So any other one that r²SCAN had relaxed was to be repeated too, if by r²SCAN's differences of energy it would come within 0.2 eV of being stable in DD-RSH-CAM, within 0.5 eV at a charge that DD-RSH-CAM hadn't yet run, or within 0.8 eV where it has more such bonds than r²SCAN's choice. None came so near.", "As the Fermi level rises through the gap, the defect's charge goes from 0 to −1, then −2, then −3. (0/−1) is shallow: no deeper state of its hole was found, and a hydrogen-like model with a calculated band mass of 0.63 free-electron masses binds it by roughly 0.014 eV. No positive state was found to be stable in the gap.", "At a charge of −3, its 4 nearest O (at first 2.25 Å away) move about 0.3 Å outwards.", "In DD-RSH-CAM some of the charge is in a band at a charge of −2, so that state is left out.", "At a charge of 0 at least one starting structure didn't settle, or rearranged the whole cell, and is left out. At a charge of −1 or above, the vacancy's holes can bond the anions around it in many ways. So further starting structures brought those anions together, or moved one towards the empty site. The most promising new structures, if any, were also relaxed in r²SCAN, and count where it finds them clearly lower. A still lower one isn't ruled out.", "A state at a charge of −2 isn't counted, since some of the charge is in a band.", "A shallow level's depth isn't the hybrid's own, since the model takes its mass and permittivity from the study in r²SCAN. In our tests on nine oxides of Zn, Cd or main-group metals, DD-RSH-CAM's gap was always wider than the measured one, by 0.7 eV on average. So this gap may be too wide, and levels may lie nearer one edge or both than is given.", "Separate calculations, on this crystal or similar ones, suggest that, at a charge of +1, 0 or −1, the vacancy may have a lower structure than this search found, in which an atom of another element has left its own site for the empty one. So the values that this is estimated to change most aren't given, and others may be off by some tenths of an eV. The other values and notes are for the structures that were found, which may persist behind a barrier that wasn't calculated."], "on_the_method": {"known_error": "This sort of defect wasn't checked systematically, but donors' levels deeper than 0.1 eV were 0.4 eV from measured ones on average, and anion vacancies' 0.2 eV."}}, "run_times": {"this_property": ["Our DFT code, r²SCAN DFPT permittivity and Born charges with their ground state (8 atoms, 144 k-points, 486-point k-mesh for the density and further k-points of its own for the field's response): 63 s on 16 vCPUs (AMD EPYC).", "Our DFT code, RPA@r²SCAN dielectric matrix at one q-point with its ground state (8 atoms, 4 k-points, 1,302 empty bands, 150 eV screening cutoff): 29 s on 16 vCPUs (Intel Xeon).", "Our DFT code, DD-RSH-CAM single point (8 atoms, 147 k-points): 67 s on 16 vCPUs (Intel Xeon).", "Our DFT code, DD-RSH-CAM's screened stand-in single point with band energies (8 atoms, 147 k-points, bands at 1 k-point): 1.9 min on 16 vCPUs (Intel Xeon).", "Our DFT code, r²SCAN single point (8 atoms, 64 k-points): 22 s on 4 vCPUs (Intel Xeon).", "Our DFT code, HSE06 single point with band energies (8 atoms, 147 k-points, bands at 1 k-point): 1.8 min on 16 vCPUs (Intel Xeon).", "Our DFT code, r²SCAN single point with band energies (8 atoms, 128 k-points, bands at 4 k-points): 14 s on 4 vCPUs (Intel Xeon).", "Our DFT code, r²SCAN DFPT Γ-point phonons, permittivity and Born charges with their ground state (8 atoms, 144 k-points, 486-point k-mesh for the density and further k-points of its own for the field's response): 90 s on 16 vCPUs (Intel Xeon).", "pydefect, finite-size charge corrections, 20 runs: 1 to 3 s each on 4 vCPUs, summing to 36 s.", "Its runs, timed or not, include those on the perfect crystal, and the semilocal search for the defect's structures."]}}